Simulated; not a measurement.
{"formula": "SrCa15", "space_group": "P4/mmm", "property": "surface energy and work function", "of": {"face": "(0 0 1)", "terminations": ["2 Ca, with 2 Ca at 2.76 Å, 2 Ca at 5.52 Å, 2 Ca at 8.28 Å, 2 Ca at 11.04 Å, 2 Ca at 13.79 Å and 2 Ca at 16.56 Å beneath it as cut", "SrCa, with 2 Ca at 2.91 Å beneath it as cut"]}, "method": {"name": "r²SCAN on a slab", "program": "dft", "known_error": "In our r²SCAN tests, work functions were 0.2 eV too low on average and up to 0.7 (37 faces of 16 crystals), and five elements' mean surface energies within 21% of measurement; compounds' are untested."}, "notes": ["The surface stress is rough: in our test on one face of a metal, it went from 0.8 to 1.9 N/m with the mesh and the thickness.", "The cut breaks 12.7 Ca–Ca (4.04 Å) and 12.7 Sr–Ca (4.04 Å) bonds per nm², for the two new faces together.", "The slab's two sides differ, so its energy and stress are their means, and any pair of numbers is in the order of the terminations.", "The slab is bare and stoichiometric. A learned potential (PET-OMat) chose its cut and starting positions, from which r²SCAN relaxed it, with its middle held. A reconstruction may have been missed, and no other thickness was tried."], "structure": {"cell": {"a": 5.606, "c": 22.376}, "sites": [["Sr", "1a", 0, 0, 0], ["Ca", "1b", 0, 0, 0.5], ["Ca", "1c", 0.5, 0.5, 0], ["Ca", "1d", 0.5, 0.5, 0.5], ["Ca", "2g", 0, 0, 0.2532], ["Ca", "2h", 0.5, 0.5, 0.2537], ["Ca", "4i", 0, 0.5, 0.13], ["Ca", "4i", 0, 0.5, 0.3767]], "relaxed_in": "r²SCAN", "starting_structure": "a guess, made by putting other elements into another crystal's structure, and relaxing or resizing it with learned potentials", "slab": {"atoms": 16, "thickness_A": 22.4, "surface_cell": {"a": 5.61, "b": 5.61, "gamma": 90.0}}}, "values": {"mean_surface_energy_J_per_m2": 0.45, "work_function_eV": [2.79, 2.65], "mean_tensile_surface_stress_averaged_over_directions_N_per_m": 0.2, "outer_atoms_move_out_from_slab_middle_A": [{"Ca": -0.08}, {"Sr": 0.07, "Ca": -0.27}]}, "ground_state": {"method": "r²SCAN", "program": "dft", "energy_above_hull_meV_per_atom": 5, "magnetic_order": "none"}, "notes_on_the_results": {"notes": ["Another cut of this face gives 0.49 J/m², as the mean of its two sides."]}, "run_times": {"this_property": ["The learned potential PET-OMat, first guess at the structure, which DFT may not use (16 atoms): 7 s on 4 vCPUs (Intel Xeon).", "The learned potential PET-OMat, screening and relaxations of candidate slabs, 3 runs (at most 112 atoms): from 24 s (1 face) to 4.3 min (15 faces) on 16 vCPUs (AMD EPYC), summing to 5.3 min.", "r²SCAN relaxation in a fixed cell, 4 runs (cell with vacuum): from 31 s (16 atoms, 49 k-points, 4 steps) to 3.7 min (64 atoms, 10 k-points, 3 steps) on 16 vCPUs (Intel Xeon), summing to 7.1 min.", "r²SCAN single point, 7 runs: from 38 s (16 atoms, 300 k-points) to 3.8 min (64 atoms, 14 k-points, cell with vacuum) on 16 vCPUs (Intel Xeon), summing to 9.8 min.", "Together these used 5.9 vCPU-hours.", "These runs were for 4 cuts of its faces together."]}}